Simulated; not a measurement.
{"formula": "TiSi2", "space_group": "Fddd", "property": "surface energy and work function", "of": {"face": "(0 1 0)", "termination": "Si, with Ti at 0.72 Å beneath it as cut"}, "method": {"name": "r²SCAN on a slab", "program": "dft", "known_error": "In our r²SCAN tests, work functions were 0.2 eV too low on average and up to 0.7 (37 faces of 16 crystals), and five elements' mean surface energies within 21% of measurement; compounds' are untested."}, "notes": ["The surface stress is rough: in our test on one face of a metal, it went from 0.8 to 1.9 N/m with the mesh and the thickness.", "The cut breaks 29.5 Ti–Si (2.74 to 2.78 Å), 19.7 Si–Si (2.52 to 2.68 Å) and 9.8 Ti–Ti (3.19 Å) bonds per nm², for the two new faces together.", "The slab is bare and stoichiometric. A learned potential (PET-OMat) chose its cut and starting positions, from which r²SCAN relaxed it. A reconstruction may have been missed, and no other thickness was tried.", "The remaining notes are on the crystal's structure and ground state.", "A real form can lie above another if it is made at high pressure or temperature. DFT can also misrank two forms, as r²SCAN puts rutile above anatase, and hcp Co above bcc."], "structure": {"origin_choice": 2, "cell": {"a": 4.779, "b": 8.24, "c": 8.514}, "sites": [["Ti", "8a", 0.125, 0.125, 0.125], ["Si", "16f", 0.125, 0.4624, 0.125]], "relaxed_in": "r²SCAN", "starting_structure": "a measured one from the Crystallography Open Database", "slab": {"atoms": 24, "thickness_A": 16.5, "surface_cell": {"a": 4.78, "b": 4.88, "gamma": 119.3}}}, "values": {"surface_energy_J_per_m2": 1.95, "work_function_eV": 4.67, "tensile_surface_stress_averaged_over_directions_N_per_m": 0.4, "outer_atoms_move_out_from_slab_middle_A": {"Si": -0.19}}, "measured": ["The measured work function is 4.53 eV, on a bulk sample, the higher of two measurements, the other being 4.10 eV (quoted by Drummond, 1999).", "A measured value depends on the face, and on how clean and flat the surface was.", "Measured on TiSi2 (Fddd): work function 4 eV.", "Measured on TiSi2 (Fddd): work function 3.95 eV."], "ground_state": {"method": "r²SCAN", "program": "dft", "energy_above_hull_meV_per_atom": 23, "magnetic_order": "none"}, "notes_on_the_results": {"notes": ["The remaining notes are on the crystal's structure and ground state.", "The crystal lies 23 meV per atom above another structure of this formula, one from the Materials Project in space group Cmcm."]}, "run_times": {"this_property": ["The learned potential PET-OMat, first guess at the structure, which DFT may not use (6 atoms): 10 s on 4 vCPUs (AMD EPYC).", "The learned potential PET-OMat, screening and relaxations of candidate slabs, 3 runs (at most 112 atoms): from 21 s (1 face) to 1.7 min (14 faces) on 16 vCPUs, summing to 2.9 min.", "r²SCAN relaxation in a fixed cell, 3 runs (24 atoms, 64 k-points, cell with vacuum): from 37 s (4 steps) to 81 s (5 steps) on 16 vCPUs (AMD EPYC), summing to 3.1 min.", "r²SCAN single point, 4 runs: from 10 s (6 atoms, 2,592 k-points) to 24 s (24 atoms, 144 k-points, cell with vacuum) on 16 vCPUs (AMD EPYC), summing to 69 s.", "r²SCAN single point, 2 runs (6 atoms, 2,304 k-points): 12 s each on 4 vCPUs (AMD EPYC).", "Together these used 1.9 vCPU-hours.", "These runs were for 3 cuts of its faces together."]}}